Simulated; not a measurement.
{"formula": "Ba2SrTe3", "space_group": "P-3m1", "property": "lattice thermal conductivity", "of": {"temperature_K": 300}, "method": {"name": "the phonons' Boltzmann equation with three-phonon, four-phonon and isotope scattering, and wave-like tunnelling between branches, on forces from r²SCAN+rVV10", "program": "The DFT code, phono3py 4.13 and FourPhonon 1.3, with our own scripts for the force constants", "known_error": "In our test of r²SCAN near 300 K on 44 crystals that are bonded in three dimensions, it lay typically 13% above single crystals' measured values and 50% above polycrystals', and one in ten was off by a factor of 2."}, "notes": ["Ba and Sr are ordered here on sites with like surroundings, over which a real sample may mix them at random. The conductivity is the ordered model's. Scattering by disorder is left out, so the disordered alloy's may be several times lower, above all where it mixes unlike masses.", "The conductivity is a mean over directions, for the perfect lattice as it is at 0 K, whether or not that survives to this temperature.", "The force constants were fitted to the forces in 124 randomly displaced supercells, with Born charges found by perturbation theory with r²SCAN.", "The strongest bonds set the cubic forces' share, which says little of a loosely held atom.", "The carriers' medians are weighted by the heat that each mode carries, and that of the free path needn't be the product of the other two. These medians follow whichever modes still carry the heat, so more scattering can raise them.", "Branches are counted from the lowest at each wavevector.", "The phonons' mesh has 2,023 wavevectors, and a listed mode's share of the heat is that of all its equivalent wavevectors together. The modes nearest Γ also stand for the longer waves that the mesh misses, so their shares, and those of the lowest frequencies, depend on the mesh. The four-phonon rates are sampled at random, so the lifetime and share of a mode that is scattered mostly that way can be far off.", "Tunnelling between branches is in the conductivity, and is left out of the shares of the heat and of the medians.", "An element's sites are numbered in the order in which the structure lists them.", "Wavevectors q are in the reciprocal axes of the conventional cell.", "The values leave out spin–orbit coupling.", "The remaining notes are on the crystal's structure and ground state.", "The gap in r²SCAN+rVV10 is typically 20 to 30% too narrow, by our tests.", "With spin–orbit coupling a gap in r²SCAN+rVV10 is usually too narrow, so it needn't be nearer the real one than the gap without."], "structure": {"cell": {"a": 4.876, "c": 11.961}, "sites": [["Ba", "2d", "1/3", "2/3", 0.3277], ["Sr", "1a", 0, 0, 0], ["Te", "1b", 0, 0, 0.5], ["Te", "2d", "1/3", "2/3", 0.8446]], "relaxed_in": "r²SCAN+rVV10", "starting_structure": "a calculated one from the Open Quantum Materials Database"}, "values": {"conductivity_W_per_m_K": 6.4, "conductivity_by_axis_W_per_m_K": {"a": 6.3, "b": 6.3, "c": 6.6}, "isotopically_pure_conductivity_W_per_m_K": 6.6, "conductivity_in_100_nm_grains_W_per_m_K": 4.6, "conductivity_by_axis_within_one_100_nm_grain_W_per_m_K": {"a": 4.6, "b": 4.6, "c": 4.5}, "frequency_below_which_heat_is_carried_in_100_nm_grains_cm-1": {"50%": 58, "90%": 91}, "percent_of_heat_by_the_lowest_three_branches_in_100_nm_grains": 43, "lattice_thermal_diffusivity_mm2_per_s": 6.5, "isochoric_heat_capacity_MJ_per_m3_K": 0.99, "heat_carriers": {"median_free_path_nm": 30, "median_speed_km_per_s": 1.7, "median_lifetime_ps": 16, "percent_of_heat_capacity_that_carries_half_the_heat": 8.3}, "frequency_below_which_heat_is_carried_cm-1": {"50%": 52, "90%": 88}, "percent_of_heat_by_frequency_cm-1": {"0 to 10": 3, "10 to 20": 8, "20 to 30": 10, "30 to 40": 12, "40 to 50": 14, "50 to 60": 14, "60 to 70": 13, "70 to 80": 8, "80 to 90": 10, "90 to 100": 5, "over 100": 3}, "percent_of_heat_by_branch": {"1": 20, "2": 17, "3": 15, "4": 8, "5": 8, "6": 8, "7 to 18": 24}, "modes_that_carry_the_most_heat": [{"branch": 2, "at": "q = (1/17, 0, 1/7)", "equivalent_wavevectors": 6, "frequency_cm-1": 10, "speed_km_per_s": 1.6, "lifetime_ps": 370, "percent_of_heat": 1.3}, {"branch": 1, "at": "q = (1/17, 0, 1/7)", "equivalent_wavevectors": 6, "frequency_cm-1": 10, "speed_km_per_s": 1.6, "lifetime_ps": 380, "percent_of_heat": 1.2}, {"branch": 3, "at": "q = (0, 0, 1/7)", "equivalent_wavevectors": 2, "frequency_cm-1": 13, "speed_km_per_s": 3.2, "lifetime_ps": 230, "percent_of_heat": 1.1}, {"branch": 1, "at": "q = (1/17, 1/17, 0)", "equivalent_wavevectors": 6, "frequency_cm-1": 13, "speed_km_per_s": 1.6, "lifetime_ps": 360, "percent_of_heat": 1.0}, {"branch": 3, "at": "q = (1/17, 0, 0)", "equivalent_wavevectors": 6, "frequency_cm-1": 16, "speed_km_per_s": 3.7, "lifetime_ps": 34, "percent_of_heat": 0.7}, {"branch": 1, "at": "q = (2/17, 1/17, 1/7)", "equivalent_wavevectors": 12, "frequency_cm-1": 20, "speed_km_per_s": 1.5, "lifetime_ps": 160, "percent_of_heat": 0.7}, {"branch": 3, "at": "q = (0, 1/17, 1/7)", "equivalent_wavevectors": 6, "frequency_cm-1": 20, "speed_km_per_s": 3.3, "lifetime_ps": 46, "percent_of_heat": 0.7}, {"branch": 1, "at": "q = (1/17, 1/17, 2/7)", "equivalent_wavevectors": 12, "frequency_cm-1": 18, "speed_km_per_s": 1.7, "lifetime_ps": 110, "percent_of_heat": 0.6}], "heat_capacity_weighted_anharmonic_linewidth_percent_of_frequency": 0.88, "cubic_forces_at_classical_thermal_displacements_percent_of_harmonic": 20, "four_phonon_percent_of_heat_carrying_phonons_scattering": 16, "tunnelling_percent_of_conductivity": 2}, "ground_state": {"method": "r²SCAN+rVV10", "program": "dft", "energy_above_hull_meV_per_atom": 6, "magnetic_order": "none"}, "notes_on_the_results": {"notes": ["The conductivity would be 28% higher without four-phonon scattering, and 5% lower in the relaxation-time approximation.", "Our own correction for the longest sound waves, which phono3py's mesh samples poorly, gives 3% of the conductivity.", "The grains' walls are taken to scatter every phonon. The conductivity in grains includes 0.15 W/(m K) of tunnelling, which was calculated again with the walls' scattering added to the modes' widths. The values by axis within one grain include tunnelling.", "By the fitted force constants, the lowest optical mode at Γ is 58 cm⁻¹, moving the atoms mostly perpendicular to c, with 63% of its kinetic energy on Ba and 37% on Te (37% on Te2); and the lowest mode of the waves that double the cell, at A, is 31 cm⁻¹, moving the atoms mostly perpendicular to c, with 55% of its kinetic energy on Ba and 45% on Te (31% on Te1 and 15% on Te2). Under 40 cm⁻¹ the fit can be off by tens of cm⁻¹, and can hide a weak instability. A mode can be low because its atoms are heavy, so these shares needn't show which atom is held most loosely.", "A separate calculation of its harmonic spectrum, by frozen waves, found no imaginary mode at its own wavevectors."]}, "run_times": {"this_property": ["Drawing of randomly displaced supercells: 1 s on 4 vCPUs (AMD EPYC).", "r²SCAN+rVV10 single point, 112 runs: from 8 s (24 atoms, 8 k-points) to 16 s (30 atoms, 2×2×2 k-mesh) on 16 vCPUs (AMD EPYC), summing to 20 min.", "r²SCAN+rVV10 single point, 16 runs (18 atoms, 2×2×2 k-mesh): 8 to 17 s each on 4 vCPUs (AMD EPYC), summing to 3.9 min.", "r²SCAN DFPT permittivity and Born charges with their ground state (6 atoms, 72 k-points, further k-points of its own for the field's response): 20 s on 4 vCPUs (AMD EPYC).", "phono3py and FourPhonon, phonon Boltzmann transport with three-phonon scattering and randomly sampled four-phonon processes, after a fit of force constants to given forces (6 atoms, 2,023 three-phonon q-points): 2.5 min on 16 vCPUs (Intel Xeon).", "Together these used 6.3 vCPU-hours."]}}